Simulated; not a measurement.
{"formula": "Al2V4O9", "space_group": "C2/c", "property": "orbital make-up of the electronic states", "method": {"name": "r²SCAN+U (U = 1 eV on V), with Löwdin's projections of the states", "program": "our DFT code", "known_error": "In our tests on eleven compounds of Cr to Ni, VASP's U, which acts on other orbitals than our DFT code's, gave the d states 1 to 9 points more of the valence edge, in one made the lowest empty state another band's, and moved the d states' centre up by up to 0.4 eV and the anion's p down by up to 0.6 in the five where those were compared, while another choice of orbitals often changes a share by 10 to 60% of itself."}, "notes": ["Our DFT code projects the states on free atoms' orbitals, made orthogonal by Löwdin's method, and our own script averages over energy, so counts and shares are approximate.", "A shell's centre is the mean energy of the middle 80% of its filled states, over all its element's atoms, and its marks are the means around their 10% and 90% points. Its count includes its share of the bonds, so a formally empty shell has one too.", "What a shell has below the lowest energy that is counted, as in the 2s bands of N, O and F, is left out, so its count can be short.", "Energies are from the valence-band top, and states are counted down to −12 eV. A shell may have gaps between its marks, so its centre is a mean and needn't be a level. Weight in a distant band can pull a mark far out, and the centre too.", "The U lowers the filled states of the shell that it acts on and raises the empty ones, so these figures depend on its size.", "The shares of the highest filled and the lowest empty state are means over any states that are degenerate with them. Those within 0.3 eV can differ, since a flatter band nearby can outweigh that state.", "The rest of the states lies in shells that aren't named, such as most elements' outer s, or in no orbital, as between the atoms. Most metals' empty p shells aren't projected on, so their neighbours' counts and shares take in part of that weight.", "The remaining notes are on the crystal's structure and ground state.", "In our tests on oxides, the gap in r²SCAN with a U missed measured ones by 0.5 eV on average, and was about as often too wide as too narrow.", "r²SCAN+U can choose the wrong magnetic order, or give one to a crystal that really has none.", "With a U, an order of the d orbitals can distort a crystal far more than it really does."], "caution": "The crystal's structure or ground state is in some doubt; see the notes after the results.", "values": {"filled_shells": {"Al 3p": {"electrons_per_atom": 0.6, "centre_eV": -6.05, "lower_mark_eV": -7.1, "upper_mark_eV": -3.8}, "V 3d": {"electrons_per_atom": 3.1, "centre_eV": -2.52, "lower_mark_eV": -6.4, "upper_mark_eV": -0.2}, "O 2p": {"electrons_per_atom": 5.1, "centre_eV": -4.69, "lower_mark_eV": -7.0, "upper_mark_eV": -2.9}}, "shares_within_0.3_eV_of_the_valence_band_top_percent": {"V 3d": 80, "O 2p": 18, "the rest": 2}, "shares_within_0.3_eV_of_the_conduction_band_bottom_percent": {"V 3d": 83, "O 2p": 15, "the rest": 2}, "shares_of_the_highest_filled_state_percent": {"V 3d": 79, "O 2p": 19, "the rest": 1}, "shares_of_the_lowest_empty_state_percent": {"V 3d": 84, "O 2p": 13, "Al 3p": 1, "the rest": 2}}, "structure": {"cell": {"a": 8.612, "b": 4.951, "c": 13.522, "beta": 90.79}, "sites": [["Al", "8f", 0.001, 0.0047, 0.1504], ["V", "8f", 0.1643, 0.5, 0.0169], ["V", "8f", 0.165, 0.4909, 0.8139], ["O", "4e", 0, 0.2917, 0.25], ["O", "8f", 0.0098, 0.3272, 0.914], ["O", "8f", 0.1467, 0.1419, 0.7525], ["O", "8f", 0.1605, 0.1953, 0.4141], ["O", "8f", 0.1735, 0.1471, 0.0859]], "relaxed_in": "r²SCAN+U (U = 1 eV on V)", "starting_structure": "a calculated one from the Alexandria database"}, "ground_state": {"method": "r²SCAN+U", "program": "our DFT code", "energy_above_hull_meV_per_atom": 30, "magnetic_order": "antiferromagnetic", "kind_of_order_is_decided_in_this_method": false}, "notes_on_the_results": {"notes": ["The remaining notes are on the crystal's structure and ground state.", "The crystal's relaxation began in space group P-3c1 with 30 atoms in the primitive cell, and didn't keep that symmetry.", "The magnetic order is undecided, since the states that were compared may fill their orbitals differently.", "In rougher runs, whose k-points may differ, another magnetic order has nearly the lowest one's energy, and a gap in r²SCAN+U that is about 0.5 eV wider.", "Against the structure on which the magnetic orders were first compared, the lowest one's relaxation shifts atoms by up to 0.05 Å.", "The electrons with a U may settle in several states, and this is the lowest that a search found in this cell."]}, "run_times": {"this_property": ["Our DFT code, r²SCAN+U single point with density of states (60 atoms, 72 k-points, 308-point k-mesh for the density of states, spin-polarised): 4.1 min on 16 vCPUs (AMD EPYC)."]}}